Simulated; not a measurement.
{"material": "amorphous H₅₀Si₅₀ at 2.073 g/cm³", "nominal_atomic_percent": {"H": 50.0, "Si": 50.0}, "how_its_cells_were_made": "Learned potentials (NEPs) cooled 6 melts of about 152 atoms (starting temperature 1700 to 1900 K) at 3.9 to 250 K/ps, at the stated density. Of several coolings of each, the amorphous one of lowest energy was annealed by the learned potential PET-MAD. The amorphous ones were 6 from NEP89. VASP, in r²SCAN+rVV10 without spin, then relaxed each glass's atoms at 0 K. Springs hindered gas molecules from forming while it was hot. The density is an input. So fast a quench leaves far more dangling bonds than a real film has, and the composition may really crystallise or unmix.", "remarks": ["Some of these results are doubtful; see the notes after them."], "cell": "Number 6 of 6. One cell's values scatter about the glass's.", "atoms_in_the_cell": {"H": 76, "Si": 76}, "structure": {"method": "A learned potential's quench, last relaxed in r²SCAN+rVV10 by our DFT code.", "cubic_cell_side_angstrom": 12.099, "positions_angstrom": {"H": [[2.92, 10.96, 7.31], [8.57, 5.9, 8.89], [1.42, 11.98, 6.36], [0.84, 4.63, 4.2], [7.06, 6.8, 10.29], [11.77, 7.1, 6.8], [7.56, 11.49, 0.75], [6.55, 5.31, 6.47], [4.85, 1.47, 10.48], [1.71, 7.32, 8.07], [0.09, 7.81, 9.54], [11.82, 0.46, 11.89], [10.48, 4.96, 7.61], [3.45, 8.44, 8.54], [4.29, 5.87, 6.72], [11.47, 10.72, 6.52], [5.35, 2.98, 11.82], [4.77, 11.61, 1.29], [3.27, 3.74, 7.37], [4.22, 2.2, 8.26], [3.6, 1.76, 0.75], [7.6, 0.5, 10.73], [0.44, 4.19, 0.0], [9.01, 8.89, 1.05], [9.51, 1.95, 5.98], [3.87, 6.45, 10.62], [7.47, 1.41, 2.62], [8.06, 4.26, 7.26], [3.88, 9.53, 6.86], [1.3, 3.75, 6.08], [5.08, 11.49, 6.17], [11.12, 9.73, 2.1], [8.55, 1.66, 9.49], [1.94, 2.0, 7.2], [5.5, 7.62, 11.88], [3.2, 2.51, 5.29], [8.86, 10.01, 11.49], [8.8, 0.8, 4.56], [3.47, 0.58, 4.73], [2.4, 9.79, 9.38], [7.11, 9.09, 10.92], [9.06, 8.53, 6.83], [9.85, 1.06, 7.62], [10.06, 9.53, 5.2], [11.4, 0.12, 9.08], [4.43, 9.98, 8.43], [8.1, 10.9, 9.84], [10.8, 11.25, 4.57], [1.47, 5.89, 6.14], [10.6, 6.6, 8.57], [3.64, 8.54, 10.54], [10.11, 5.18, 10.91], [3.64, 11.78, 11.53], [2.11, 3.09, 11.76], [5.59, 8.41, 7.5], [1.78, 8.07, 5.83], [9.63, 10.4, 8.39], [9.42, 11.28, 6.18], [10.07, 12.03, 11.01], [4.88, 9.77, 11.73], [5.41, 3.28, 6.3], [2.92, 5.64, 8.62], [5.82, 7.06, 5.84], [1.05, 10.04, 5.21], [7.58, 2.3, 7.47], [5.18, 1.11, 3.42], [5.67, 3.02, 9.37], [9.92, 11.46, 0.92], [2.78, 0.16, 2.27], [11.7, 2.29, 10.96], [3.63, 1.03, 6.77], [6.92, 1.87, 5.16], [7.19, 7.17, 7.55], [0.94, 4.93, 8.07], [1.01, 1.7, 9.13], [2.52, 10.27, 1.36]], "Si": [[4.44, 9.57, 5.51], [4.69, 8.53, 2.35], [7.95, 4.58, 8.7], [10.0, 8.42, 4.22], [3.7, 7.7, 4.35], [4.33, 5.13, 11.14], [2.62, 3.73, 10.53], [8.5, 8.85, 2.44], [2.99, 7.46, 1.25], [11.73, 11.87, 3.59], [6.19, 7.96, 10.61], [0.7, 6.88, 10.52], [6.88, 3.85, 3.59], [5.26, 11.09, 8.89], [10.63, 9.64, 9.2], [1.39, 2.82, 2.71], [10.26, 2.91, 5.13], [10.11, 2.58, 1.36], [6.26, 2.26, 0.65], [6.75, 0.19, 11.9], [1.97, 10.83, 8.41], [4.98, 10.82, 2.52], [10.21, 10.56, 11.23], [3.53, 11.29, 4.22], [5.83, 4.48, 5.51], [4.92, 11.14, 11.16], [0.35, 5.64, 5.2], [11.4, 7.26, 0.22], [11.54, 9.49, 0.69], [10.44, 4.98, 6.12], [12.01, 7.38, 3.82], [1.91, 0.64, 9.64], [7.0, 7.58, 5.12], [2.41, 8.23, 11.28], [9.51, 6.49, 11.34], [8.08, 5.47, 0.74], [12.0, 3.94, 1.36], [6.78, 9.86, 5.34], [3.75, 1.95, 9.63], [9.73, 7.54, 9.32], [1.58, 10.12, 0.21], [1.83, 8.25, 3.11], [2.77, 3.77, 5.98], [8.31, 3.25, 0.1], [6.97, 1.34, 6.54], [8.11, 8.27, 7.95], [0.76, 4.72, 9.52], [1.17, 0.2, 11.74], [3.85, 5.33, 4.65], [9.0, 6.46, 4.95], [5.31, 2.43, 2.76], [7.18, 10.6, 3.19], [11.22, 1.27, 8.15], [8.39, 0.41, 3.21], [8.95, 3.0, 10.0], [6.23, 5.5, 2.05], [0.07, 9.97, 7.59], [0.89, 7.93, 7.0], [6.67, 7.55, 2.84], [2.33, 1.23, 1.33], [8.01, 11.38, 6.62], [4.33, 5.79, 8.2], [4.93, 0.5, 7.17], [0.85, 1.23, 6.55], [1.46, 10.43, 3.83], [10.27, 0.38, 1.93], [4.05, 5.39, 1.29], [4.84, 7.95, 8.68], [9.12, 3.43, 3.26], [5.78, 4.49, 9.42], [9.29, 5.65, 2.76], [3.45, 3.87, 2.86], [0.15, 1.87, 4.46], [7.46, 10.42, 8.61], [11.24, 3.01, 9.74], [11.44, 6.02, 2.11]]}}, "density": {"method": "It's an input.", "g_per_cm3": 2.07}, "pressure": {"method": "The static pressure at that density, in r²SCAN+rVV10 by our DFT code.", "known_error": "It was within 1.5 GPa of VASP's in 19 films. It depends on the quench, and isn't a prediction of a deposited film's stress.", "gpa": 9.4}, "thermal_conductivity": {"method": "Calculated by the harmonic theory of Allen and Feldman, in r²SCAN+rVV10 without spin, by our plane-wave PAW DFT code. That relaxed the cell's atoms again at its volume, to 0.003 eV/Å, and found its force constants by perturbation theory, at 500 eV and the k-point (¼, ¼, ¼). They were interpolated to 4×4×4 wavevectors, with the long-ranged forces of the Born charges. A mode's diffusivity sums its couplings to the others by the heat flux, and we gave that sum's delta function a Gaussian's standard deviation of 1.2 meV, which is four spacings of the lower half of the modes. The modes have Bose–Einstein statistics, and the structure is frozen at every temperature. Anharmonicity, the long free paths of sound waves, any electrons' heat and a film's interfaces are left out.", "known_error": "It failed its check, and can read far too low. For 17 films of silicon nitride, silicon and carbon at room temperature, it gave a median 0.7 of the measured value, and 0.4 to 1.0 for eight in ten. It told them apart no better than one constant does. Hydrogenated silicon came out at a third of the measured value, and a bulk diamond-like carbon at under a tenth. Three carbon films read 0.8 to 1.5 at room temperature, and 0.4 to 0.9 at 100 K.", "at_300_k_w_per_m_k": 0.601, "along_x_y_and_z_at_300_k_w_per_m_k": [0.614, 0.646, 0.543], "by_temperature_w_per_m_k": {"100 K": 0.35, "150 K": 0.444, "200 K": 0.512, "250 K": 0.563, "300 K": 0.601, "400 K": 0.649, "500 K": 0.677, "600 K": 0.694}}, "dielectric_response": {"method": "Perturbation theory in r²SCAN+rVV10 by our DFT code, on a shifted 2×2×2 mesh, with the ions' part from the harmonic modes at Γ. One soft mode can dominate that part in a cell.", "known_error": "These weren't checked against measurements, and defect levels in a quenched cell's gap can inflate them. In 16 cells the electronic constant was a median 7% above that of a method in VASP, and the static one 11%.", "electronic_dielectric_constant": 8.87, "static_dielectric_constant": 11.0, "mean_born_charges_e": {"H": -0.58, "Si": 0.58}}, "notes_on_the_results": {"remarks": ["The cells together hold free molecules, which a real film might lose: 1 H6Si2."]}, "run_times": ["r²SCAN+rVV10 relaxation, perturbation theory with a field and Allen–Feldman sums in our DFT code (152 atoms): 1,603 s on 16 vCPUs (AMD EPYC)."]}